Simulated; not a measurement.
{"fragment": "Al(N(CH3)3)", "formula": "AlC3H9N", "face": "γ-TiAl(110)", "about": "Part of a network of reactions for the thermal atomic layer deposition of TiAl on itself. The slab was cut from the crystal at rev-vdW-DF2's lattice (a = 2.808, c = 4.064 Å), and is 8.4 Å thick, with its lowest 57% of atoms held and Al outermost. Its indices are those of the usual four-atom cell, whose a is √2 times that one. In rev-vdW-DF2 it had the lowest surface energy, by only 1 to 3%, of 8 endings of 5 low-index faces that aren't polar, each in its smallest cell, at chemical potentials midway between those of the film's equilibria with its two neighbouring solids. In rev-vdW-DF2's tests of this slab with Cl, CO and an adatom, a finer k-mesh than the energies' moved an energy of adsorption by up to 0.02 eV (1.3%), a wider cell (where the site was the same) by 0.02 eV (1.4%), and more held layers by 0.09 eV (6.0%), where the percentages are of those energies' mean size. The film is taken to be this form of the crystal, though it may grow in another, or be amorphous. The clean slab has no moment in rev-vdW-DF2, but r²SCAN+rVV10 has a magnetic state that is 5 meV an atom lower, which isn't used.", "method": "Plane-wave PAW DFT. rev-vdW-DF2 made the structures and vibrations, from starts that learned potentials proposed, and r²SCAN+rVV10, optB88-vdW and RPBE are single points on those structures. optB88-vdW is close kin to rev-vdW-DF2, so their agreement shows little, and RPBE has no dispersion, so it binds large fragments too weakly. A star marks what is adsorbed. Each fragment is alone in its cell on a clean face, where a film that grows is crowded and rough. Energies are electronic, with no zero-point energy unless they say so. The slab is Al48Ti36, with its lowest 48 atoms held, in a cell of 1.37 nm² by 27.5 Å, with a dipole correction. Its k-mesh is 2×2 shifted for structures and 3×3 for energies, which are extrapolated from a Gaussian smearing of 0.2 eV. Each energy had a search for lower electronic states. rev-vdW-DF2's also tested for a magnet, and the other methods have spin only where it found one. Free molecules and solids were relaxed in rev-vdW-DF2 too, in cells and meshes of their own, and each method has one cutoff for them and the slab. Atoms count as bonded within 1.22 times the sum of their covalent radii plus 0.1 Å, and hollows of different stacking aren't told apart. Wavenumbers are with the slab held still, so by the reduced mass the stretch of a bond to one of its atoms is too low, by up to about half where that atom is much the lighter.", "search": "The learned potential PET-MAD relaxed 64 starts, which were made by docking it at random sites. It then tried 32 changes to the lowest. Another learned potential relaxed 96 more starts. DFT relaxed 5 of the proposed structures.", "known_errors": ["Against 9 binding energies of H, O and small molecules on Ru, Rh and Ir, derived from measurements, the mean absolute error was 0.33 eV (29% of the mean size) in rev-vdW-DF2, 0.49 (43%) in r²SCAN+rVV10, 0.33 (29%) in optB88-vdW and 0.29 (25%) in RPBE. In rev-vdW-DF2, all of them were too strong. RPBE's error is mostly that of NH₃ and two alkanes, which it binds too weakly or not at all. In rev-vdW-DF2, 7 differences between them of over 0.2 eV (0.61 on average) were 25% off, and 100% had the right sign. So rev-vdW-DF2 missed our pass mark (0.2 eV and 25%, with differences under 50% off and 85% right in sign). Trends between faces are barely tested. No measured case had a halogen, a precursor or a large ligand, or was on Mo or a compound.", "In all 26 whole reactions that were checked against tabulated enthalpies (of metal halides, carbonyls and RuO₄), all four methods put the way from the gaseous precursor to the film too far uphill, by a mean 1.6 to 1.9 eV a molecule (47% to 57% of the mean size). Their spread doesn't show this error, and how it's shared among the steps is unknown.", "A random 75 early fragments were searched again, about three times as hard and from another seed. In rev-vdW-DF2 that found a state over 0.1 eV lower (3% of a mean formation energy) in 6 of them, by at most 0.8 eV. The larger ones among them had had about 50 to 65 starts on PET-MAD, where later ones have 112."], "formation_energy_eV": {"reaction": "Al(solid) + 3 CH4(g) + NH3(g) → Al(N(CH3)3)* + 3 H2(g)", "rev-vdW-DF2": 1.55, "r²SCAN+rVV10": 1.73, "optB88-vdW": 1.47, "RPBE": 2.84, "range": "1.37 eV, 72% of their mean size (0.26 eV without RPBE)", "signs": "agree"}, "in_rev-vdW-DF2": {"bonded": "Al to 4 Al and 2 Ti", "bonds_to_the_slab_Å": {"Al1–Ti(s)": [2.54, 3.07], "Al1–Al(s)": [2.6, 2.61, 3.06, 3.07]}, "own_bonds_Å": {"Al1–N6": 2.06, "C2–N6": 1.49, "N6–C7": 1.49, "N6–C11": 1.49}, "bader_charge_e": -0.18, "bader_charges_e": {"Al1": -0.1, "C2": 0.28, "N6": -1.15, "C7": 0.27, "C11": 0.28}, "work_function_eV": {"clean": 4.29, "with_it": 2.92}, "d_band_centre_of_the_bonded_atoms_when_clean_eV": 1.13, "largest_move_of_a_slab_atom_Å": 0.24, "wavenumbers_cm-1": "46 50 60 84 133 174 223 243 264 292 302 365 409 411 506 794 972 974 1034 1079 1080 1212 1223 1224 1389 1390 1420 1427 1428 1429 1447 1449 1458 2921 2924 2928 3006 3008 3009 3033 3035 3035", "structure_Å": "Al1 0.00 0.00 1.01; C2 1.21 -0.77 3.56; H3 1.20 -1.81 3.19; H4 1.21 -0.78 4.66; H5 2.11 -0.27 3.19; N6 0.00 -0.06 3.07; C7 0.01 1.34 3.56; H8 0.91 1.85 3.18; H9 -0.88 1.87 3.18; H10 0.01 1.35 4.66; C11 -1.22 -0.75 3.56; H12 -2.11 -0.23 3.19; H13 -1.22 -0.76 4.66; H14 -1.23 -1.79 3.19; Ti(s) 0.01 -0.64 -1.45; Ti(s) 0.00 2.13 -1.20; Al(s) 2.27 0.81 0.01; Al(s) -2.27 0.81 0.01; Al(s) 2.10 -1.98 -0.03; Al(s) -2.09 -1.98 -0.04"}, "run_times": ["a search for a fragment's poses with the learned potential PET-MAD (98 atoms): 253 s on 16 vCPUs (AMD EPYC).", "relaxations with a learned potential, and not DFT (98 atoms): 15 s on one shared H100.", "rev-vdW-DF2 relaxation of a slab, 6 runs (84 to 98 atoms): 24 to 3,287 s each on 16 vCPUs (AMD EPYC, Intel Xeon).", "rev-vdW-DF2 single point on a slab, with a search for lower electronic states, 3 runs (84 to 98 atoms): 22 to 322 s each on 16 vCPUs (AMD EPYC).", "r²SCAN+rVV10 single point on a slab, with a search for lower electronic states, 2 runs (84 to 98 atoms): 122 to 364 s each on 16 vCPUs (AMD EPYC, Intel Xeon).", "optB88-vdW single point on a slab, with a search for lower electronic states, 2 runs (84 to 98 atoms): 37 to 46 s each on 16 vCPUs (AMD EPYC).", "RPBE single point on a slab, with a search for lower electronic states, 2 runs (84 to 98 atoms): 27 to 58 s each on 16 vCPUs (AMD EPYC, Intel Xeon).", "rev-vdW-DF2 force constants of an adsorbate by finite differences in the DFT code, 3 runs (98 atoms): 596 to 2,381 s each on 16 vCPUs (Intel Xeon)."]}